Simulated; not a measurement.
{"formula": "BaFeSi4O10", "space_group": "P4/ncc", "property": "effective masses", "method": {"name": "r²SCAN+U without spin–orbit coupling or phonons, as the bare bands' conductivity masses, averaged over each edge's carriers at 300 K", "program": "The DFT code and BoltzTraP2 26.3.1"}, "notes": ["A carrier's mass is the harmonic mean over directions.", "The distance to the next band is the least at one k-point, among the states within 0.1 eV of the edge.", "A density-of-states mass is that of one band with both spins which would hold as many carriers.", "The moments are held in their order, which a real crystal may have lost at 300 K. Another order, even of nearly the same energy, can halve or double a heavy mass.", "Values are capped at 50 mₑ. A heavier mass is only rough, and the interpolation's noise can make it far too light.", "These masses can depend strongly on the U, and with the same U two codes differed by a quarter in one of our tests. Real carriers in such a crystal may hop as small polarons, which are left out.", "The remaining notes are on the crystal's structure and ground state.", "In our tests on oxides, the gap in r²SCAN with a U missed measured ones by 0.5 eV on average, and was about as often too wide as too narrow.", "r²SCAN+U can choose the wrong magnetic order, or give one to a crystal that really has none."], "caution": "Some of these results are doubtful; see the notes after them.", "structure": {"origin_choice": 2, "cell": {"a": 7.553, "c": 16.181}, "sites": [["Ba", "4b", 0.75, 0.25, 0], ["Fe", "4c", 0.25, 0.25, 0.0926], ["Si", "16g", 0.0174, 0.0666, 0.3456], ["O", "8f", 0.529, 0.471, 0.25], ["O", "16g", 0.0035, 0.2204, 0.863], ["O", "16g", 0.0236, 0.1134, 0.0902]], "relaxed_in": "r²SCAN+U (U = 2.5 eV on Fe)", "starting_structure": "a measured one from the Crystallography Open Database"}, "values": {"electron_mass_mₑ": 0.55, "electron_masses_by_direction_mₑ": {"in the ab plane": 0.52, "along c": 0.61}, "electron_density_of_states_mass_mₑ": 0.34, "effective_density_of_conduction_states_at_300_K_per_cm3": 5e+18, "conduction_bottom_at": "Γ", "distance_to_the_next_conduction_band_of_its_spin_eV": 0.32, "distance_to_the_conduction_bottom_of_the_other_spin_eV": 0.27, "hole_mass_mₑ": "over 50", "hole_masses_by_direction_mₑ": {"in the ab plane": 42, "along c": "over 50"}, "hole_density_of_states_mass_mₑ": 12, "effective_density_of_valence_states_at_300_K_per_cm3": 1.1e+21, "valence_top_at": "Γ", "distance_to_the_next_valence_band_of_its_spin_eV": 0.0, "distance_to_the_valence_top_of_the_other_spin_eV": 0.28}, "ground_state": {"method": "r²SCAN+U", "program": "dft", "energy_above_hull_meV_per_atom": 0, "magnetic_order": "ferromagnetic", "kind_of_order_is_decided_in_this_method": false}, "notes_on_the_results": {"notes": ["Holes, whose edge lies at Γ: 41.9 mₑ in the ab plane and 240 along c, with a harmonic mean of 58. Their density-of-states mass, that of one band with both spins which would hold as many carriers as all their valleys do, is 12.2 mₑ. At the edge's own wavevector, the next band of its spin lies 0.01 eV lower. Among the states within 0.1 eV of the edge, that vertical distance falls to zero. The other spin's edge lies about 0.28 eV lower.", "The interpolation failed our checks on a uniform k-mesh of 64 points, so these masses are from one of 192, with any finer points near the band edges.", "A check of the slopes at some points suggests that the interpolation makes the holes about 9% too heavy.", "The remaining notes are on the crystal's structure and ground state.", "The magnetic order is undecided, since the lowest states are too close to rank with confidence.", "The gap depends on the order: in r²SCAN+U and on the same k-points, another state, with opposed spins and no net moment, has a gap that is 0.17 eV wider."], "on_the_method": {"known_error": "We have no test on magnets or on bands as narrow as its holes', whose masses depend strongly on the functional and the U, and whose real carriers often hop as small polarons."}}, "run_times": {"this_property": ["r²SCAN+U single point with band energies, 16 runs (64 atoms, 75 k-points, spin-polarised): from 52 s (bands at 15 k-points) to 6.7 min (bands at 160 k-points) on 16 vCPUs, summing to 60 min.", "BoltzTraP2, band interpolation and Boltzmann transport, 2 runs (64 atoms, 16 bands): 5 s (128 irreducible k-points) and 20 s (361 irreducible k-points) on 4 vCPUs (AMD EPYC).", "Together these used 16 vCPU-hours."]}}